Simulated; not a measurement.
{"formula": "HfZr5Ga3", "space_group": "P6_3/mcm", "property": "orbital make-up of the electronic states", "method": {"name": "r²SCAN, with Löwdin's projections of the states", "program": "our DFT code", "known_error": "In our tests on 61 crystals, our DFT code and VASP agreed within 0.05 eV on a centre and 1 point on a share nine times in ten, but another choice of orbitals often changes a share by 10 to 60% of itself, and typically moves a centre by 0.1 eV, or by 0.3 for an early metal's d and 0.7 for a metal's p."}, "notes": ["Our DFT code projects the states on free atoms' orbitals, made orthogonal by Löwdin's method, and our own script averages over energy, so counts and shares are approximate.", "A shell's centre is the mean energy of the middle 80% of its filled states, over all its element's atoms, and its marks are the means around their 10% and 90% points. Its count includes its share of the bonds, so a formally empty shell has one too.", "Energies are from the Fermi level, and states are counted down to −17 eV. A shell may have gaps between its marks, so its centre is a mean and needn't be a level. Weight in a distant band can pull a mark far out, and the centre too.", "Densities of states are of both spins, and are converged to about 5%, except beside narrow peaks and in dips. Those at the Fermi level are averaged over about 0.1 eV, so beside a steep edge they take in its tail.", "The rest of the states lies in shells that aren't named, such as most elements' outer s, or in no orbital, as between the atoms. Most metals' empty p shells aren't projected on, so their neighbours' counts and shares take in part of that weight.", "These states are calculated without spin–orbit coupling, which would split Hf 5d."], "structure": {"cell": {"a": 8.4, "c": 5.846}, "sites": [["Hf", "2b", 0, 0, 0], ["Zr", "4d", "1/3", "2/3", 0], ["Zr", "6g", 0.333, 0, 0.25], ["Ga", "6g", 0.6673, 0, 0.25]], "relaxed_in": "r²SCAN", "starting_structure": "a calculated one from the Alexandria database"}, "values": {"filled_shells": {"Hf 5d": {"electrons_per_atom": 3.0, "centre_eV": -1.46, "lower_mark_eV": -4.6, "upper_mark_eV": -0.2}, "Zr 4d": {"electrons_per_atom": 3.1, "centre_eV": -1.47, "lower_mark_eV": -4.4, "upper_mark_eV": -0.3}, "Ga 4s": {"electrons_per_atom": 1.1, "centre_eV": -6.61, "lower_mark_eV": -7.5, "upper_mark_eV": -4.6}, "Ga 4p": {"electrons_per_atom": 2.4, "centre_eV": -2.16, "lower_mark_eV": -4.0, "upper_mark_eV": -0.7}}, "states_at_the_fermi_level_per_eV_per_atom": 0.9, "mean_states_per_eV_per_atom_in_ranges_from_the_fermi_level": {"−1.5 to 0 eV": 0.94, "−0.3 to 0 eV": 0.91, "0 to 0.3 eV": 0.84, "0 to 1.5 eV": 0.61}, "shares_at_the_fermi_level_percent": {"Zr 4d": 69, "Hf 5d": 17, "Ga 4p": 8, "Ga 4s": 1, "the rest": 5}, "states_at_the_fermi_level_per_eV_per_atom_of_its_element": {"Hf 5d": 1.39, "Zr 4d": 1.13, "Ga 4s": 0.026, "Ga 4p": 0.21}}, "ground_state": {"method": "r²SCAN", "program": "our DFT code", "energy_above_hull_meV_per_atom": 54, "magnetic_order": "none"}, "notes_on_the_results": {"notes": ["Within 1.5 eV of the Fermi level the density of states, per eV and atom and averaged over about 0.1 eV, is highest (1.55) at −0.55 eV. It stays above half of that from −0.83 to +0.23 eV. Within 1.5 eV of the Fermi level it is lowest (0.16) at +0.55 eV."]}, "run_times": {"this_property": ["Our DFT code, r²SCAN single point with density of states (18 atoms, 150 k-points, 891-point k-mesh for the density of states): 22 s on 16 vCPUs (AMD EPYC)."]}}